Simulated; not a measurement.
{"formula": "Li2ZnGeO4", "space_group": "Pc", "property": "infrared spectrum", "method": {"name": "r²SCAN, from the harmonic vibrations at Γ and the Born charges", "program": "dft", "known_error": "In our tests of r²SCAN on 200 measured infrared and Raman lines of 41 crystals, half of the frequencies were within 1.6% and nine in ten within 7%, soft ones worst, but no intensity was compared with a measurement."}, "notes": ["By symmetry, the optical modes are 22A′ + 23A″, seen in both Raman and infrared spectra.", "Only a few kinds of bond are examined in naming a mode's motion, so it may also stretch others.", "The lines are at their harmonic, transverse frequencies. Stability away from Γ wasn't calculated. Intensities are areas, averaged over directions and for a mole of the formula as it's written. A relative one has the largest as 100. Brackets give the direction of the field that is absorbed. Only the main shares of the kinetic energy are given.", "The remaining notes are on the crystal's structure and ground state.", "The gap in r²SCAN is typically 20 to 30% too narrow, by our tests."], "caution": "Some of these results are doubtful; see the notes after them.", "structure": {"cell": {"a": 5.028, "b": 5.421, "c": 8.069, "beta": 128.33}, "sites": [["Li", "2a", 0, 0.164, 0], ["Li", "2a", 0.2512, 0.3282, 0.7515], ["Zn", "2a", 0.7462, 0.3343, 0.2477], ["Ge", "2a", 0.4946, 0.1682, 0.5003], ["O", "2a", 0.1436, 0.1751, 0.4997], ["O", "2a", 0.3778, 0.3221, 0.2711], ["O", "2a", 0.6083, 0.1386, 0.0005], ["O", "2a", 0.8375, 0.3211, 0.7289]], "relaxed_in": "r²SCAN", "starting_structure": "a calculated one from the Materials Project"}, "values": {"infrared_active_lines": 45, "strongest_line_cm-1": 700, "its_intensity_km_per_mol": 334, "total_intensity_km_per_mol": 3924, "highest_polar_longitudinal_frequency_cm-1": 814, "lines": [{"frequency_cm-1": 116, "symmetry": "A′ (⊥ b)", "relative_intensity": 0, "raman_active": true, "kinetic_energy": "Zn 53%, Ge 29%, O 17%"}, {"frequency_cm-1": 122, "symmetry": "A″ (∥ b)", "relative_intensity": 0, "raman_active": true, "kinetic_energy": "Zn 73%, O 19%"}, {"frequency_cm-1": 129, "symmetry": "A″ (∥ b)", "relative_intensity": 0, "raman_active": true, "kinetic_energy": "Zn 44%, Ge 32%, O 21%"}, {"frequency_cm-1": 140, "symmetry": "A″ (∥ b)", "relative_intensity": 0, "raman_active": true, "kinetic_energy": "Ge 50%, O 27%, Zn 20%", "motion": "shifts GeO₄ groups"}, {"frequency_cm-1": 176, "symmetry": "A′ (⊥ b)", "relative_intensity": 4, "raman_active": true, "kinetic_energy": "Zn 51%, O 23%, Ge 22%"}, {"frequency_cm-1": 191, "symmetry": "A″ (∥ b)", "relative_intensity": 1, "raman_active": true, "kinetic_energy": "Ge 38%, Zn 30%, O 25%"}, {"frequency_cm-1": 205, "symmetry": "A′ (⊥ b)", "relative_intensity": 5, "raman_active": true, "kinetic_energy": "Zn 44%, Ge 30%, O 22%"}, {"frequency_cm-1": 208, "symmetry": "A′ (⊥ b)", "relative_intensity": 9, "raman_active": true, "kinetic_energy": "Zn 49%, Ge 35%"}, {"frequency_cm-1": 214, "symmetry": "A″ (∥ b)", "relative_intensity": 8, "raman_active": true, "kinetic_energy": "Zn 45%, O 35%"}, {"frequency_cm-1": 243, "symmetry": "A′ (⊥ b)", "relative_intensity": 0, "raman_active": true, "kinetic_energy": "O 75%, Li 20%"}, {"frequency_cm-1": 269, "symmetry": "A″ (∥ b)", "relative_intensity": 4, "raman_active": true, "kinetic_energy": "O 66%"}, {"frequency_cm-1": 297, "symmetry": "A″ (∥ b)", "relative_intensity": 2, "raman_active": true, "kinetic_energy": "O 77%", "motion": "turns GeO₄ groups"}, {"frequency_cm-1": 313, "symmetry": "A′ (⊥ b)", "relative_intensity": 14, "raman_active": true, "kinetic_energy": "O 67%, Ge 18%"}, {"frequency_cm-1": 318, "symmetry": "A″ (∥ b)", "relative_intensity": 2, "raman_active": true, "kinetic_energy": "O 62%, Li 34%", "motion": "bends GeO₄ groups"}, {"frequency_cm-1": 329, "symmetry": "A′ (⊥ b)", "relative_intensity": 5, "raman_active": true, "kinetic_energy": "O 82%", "motion": "bends GeO₄ groups"}, {"frequency_cm-1": 330, "symmetry": "A″ (∥ b)", "relative_intensity": 5, "raman_active": true, "kinetic_energy": "O 48%, Li 26%, Ge 25%", "motion": "bends GeO₄ groups"}, {"frequency_cm-1": 363, "symmetry": "A′ (⊥ b)", "relative_intensity": 8, "raman_active": true, "kinetic_energy": "O 64%, Li 21%"}, {"frequency_cm-1": 389, "symmetry": "A″ (∥ b)", "relative_intensity": 1, "raman_active": true, "kinetic_energy": "O 70%, Zn 16%", "motion": "turns GeO₄ groups"}, {"frequency_cm-1": 404, "symmetry": "A′ (⊥ b)", "relative_intensity": 39, "raman_active": true, "kinetic_energy": "Li 65%, O 22%"}, {"frequency_cm-1": 415, "symmetry": "A″ (∥ b)", "relative_intensity": 9, "raman_active": true, "kinetic_energy": "Li 72%, O 27%"}, {"frequency_cm-1": 420, "symmetry": "A′ (⊥ b)", "relative_intensity": 8, "raman_active": true, "kinetic_energy": "Li 68%, O 26%"}, {"frequency_cm-1": 425, "symmetry": "A′ (⊥ b)", "relative_intensity": 29, "raman_active": true, "kinetic_energy": "Li 72%, O 23%"}, {"frequency_cm-1": 426, "symmetry": "A″ (∥ b)", "relative_intensity": 18, "raman_active": true, "kinetic_energy": "Li 65%, O 33%"}, {"frequency_cm-1": 429, "symmetry": "A′ (⊥ b)", "relative_intensity": 73, "raman_active": true, "kinetic_energy": "Li 83%, O 15%"}, {"frequency_cm-1": 432, "symmetry": "A″ (∥ b)", "relative_intensity": 48, "raman_active": true, "kinetic_energy": "Li 71%, O 27%"}, {"frequency_cm-1": 434, "symmetry": "A′ (⊥ b)", "relative_intensity": 84, "raman_active": true, "kinetic_energy": "O 52%, Li 43%"}, {"frequency_cm-1": 444, "symmetry": "A′ (⊥ b)", "relative_intensity": 52, "raman_active": true, "kinetic_energy": "O 58%, Li 31%"}, {"frequency_cm-1": 450, "symmetry": "A″ (∥ b)", "relative_intensity": 81, "raman_active": true, "kinetic_energy": "O 50%, Li 41%"}, {"frequency_cm-1": 453, "symmetry": "A′ (⊥ b)", "relative_intensity": 38, "raman_active": true, "kinetic_energy": "O 49%, Li 46%"}, {"frequency_cm-1": 455, "symmetry": "A″ (∥ b)", "relative_intensity": 3, "raman_active": true, "kinetic_energy": "Li 80%, O 17%"}, {"frequency_cm-1": 470, "symmetry": "A″ (∥ b)", "relative_intensity": 50, "raman_active": true, "kinetic_energy": "O 68%, Li 24%", "motion": "stretches Zn–O"}, {"frequency_cm-1": 476, "symmetry": "A′ (⊥ b)", "relative_intensity": 64, "raman_active": true, "kinetic_energy": "O 59%, Li 35%"}, {"frequency_cm-1": 489, "symmetry": "A″ (∥ b)", "relative_intensity": 0, "raman_active": true, "kinetic_energy": "Li 63%, O 33%"}, {"frequency_cm-1": 493, "symmetry": "A″ (∥ b)", "relative_intensity": 11, "raman_active": true, "kinetic_energy": "O 47%, Li 43%"}, {"frequency_cm-1": 496, "symmetry": "A′ (⊥ b)", "relative_intensity": 73, "raman_active": true, "kinetic_energy": "O 71%, Li 19%", "motion": "bends GeO₄ groups"}, {"frequency_cm-1": 505, "symmetry": "A′ (⊥ b)", "relative_intensity": 25, "raman_active": true, "kinetic_energy": "O 49%, Li 49%"}, {"frequency_cm-1": 553, "symmetry": "A″ (∥ b)", "relative_intensity": 1, "raman_active": true, "kinetic_energy": "O 76%, Li 17%", "motion": "bends GeO₄ groups"}, {"frequency_cm-1": 700, "symmetry": "A′ (⊥ b)", "relative_intensity": 100, "raman_active": true, "kinetic_energy": "O 83%, Ge 16%", "motion": "stretches Ge–O antisymmetrically"}, {"frequency_cm-1": 703, "symmetry": "A′ (⊥ b)", "relative_intensity": 84, "raman_active": true, "kinetic_energy": "O 84%, Ge 16%", "motion": "stretches Ge–O antisymmetrically"}, {"frequency_cm-1": 711, "symmetry": "A″ (∥ b)", "relative_intensity": 10, "raman_active": true, "kinetic_energy": "O 83%, Ge 17%", "motion": "stretches Ge–O antisymmetrically"}, {"frequency_cm-1": 715, "symmetry": "A′ (⊥ b)", "relative_intensity": 67, "raman_active": true, "kinetic_energy": "O 85%, Ge 15%", "motion": "stretches Ge–O antisymmetrically"}, {"frequency_cm-1": 721, "symmetry": "A″ (∥ b)", "relative_intensity": 99, "raman_active": true, "kinetic_energy": "O 84%, Ge 16%", "motion": "stretches Ge–O antisymmetrically"}, {"frequency_cm-1": 743, "symmetry": "A″ (∥ b)", "relative_intensity": 33, "raman_active": true, "kinetic_energy": "O 85%", "motion": "stretches Ge–O antisymmetrically"}, {"frequency_cm-1": 746, "symmetry": "A′ (⊥ b)", "relative_intensity": 2, "raman_active": true, "kinetic_energy": "O 99%", "motion": "stretches Ge–O symmetrically"}, {"frequency_cm-1": 751, "symmetry": "A″ (∥ b)", "relative_intensity": 2, "raman_active": true, "kinetic_energy": "O 93%", "motion": "stretches Ge–O"}]}, "ground_state": {"method": "r²SCAN", "program": "dft", "energy_above_hull_meV_per_atom": 0, "magnetic_order": "none"}, "notes_on_the_results": {"notes": ["The second strongest line, at 721 cm⁻¹, is 99% as strong as the strongest, so a small error could make them change places.", "The Born charges, as means over directions and each element's atoms, are 1.03 for Li, 2.04 for Zn, 3.03 for Ge and −1.79 for O. A line's dipole needn't follow from the mean Born charges, since their principal values run from −2.37 to −1.35 for O."]}, "run_times": {"this_property": ["r²SCAN DFPT Γ-point phonons, permittivity and Born charges with their ground state (16 atoms, 54 k-points, further k-points of its own for the field's response): 2.0 min on 4 vCPUs (Intel Xeon 6975P-C)."]}}